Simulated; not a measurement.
{"formula": "SrY4Te6", "space_group": "Cmcm", "property": "relaxed structure and formation energy", "method": {"name": "r²SCAN+rVV10", "program": "dft"}, "notes": ["A learned potential took the relaxation's first steps, and DFT finished it. No distortion of lower symmetry was looked for, except any that an order of spins or orbitals brings, so the crystal may be unstable against one.", "The values with spin–orbit coupling rest on a further run, with no atom moved. All the others leave it out.", "The hull is built from a list of measured and predicted phases of these elements, in the same method. Most of those were relaxed by a learned potential and then loosely by DFT, which in a few left the potential's cell as it was.", "In our tests the cohesive energies of 22 transition metals missed by 0.4 eV per atom on average, and a compound carries its elements' errors in proportion.", "The states at the Fermi level are averaged over about 0.1 eV.", "A label such as Y1 counts that element's sites, in the structure's order.", "The formation energy is relative to fcc Sr (ferromagnetic in r²SCAN+rVV10, unlike the real metal; the moments lower that metal by about 8 meV per Sr atom), hcp Y (ferromagnetic in r²SCAN+rVV10, unlike the real metal; the moments lower that metal by about 40 meV per Y atom) and trigonal Te.", "Our list of phases has no other structure of this formula, so none was compared."], "structure": {"cell": {"a": 4.367, "b": 14.318, "c": 22.47}, "sites": [["Sr", "4c", 0, 0.1596, 0.25], ["Y", "8f", 0, 0.0906, 0.6267], ["Y", "8f", 0, 0.3592, 0.5376], ["Te", "4a", 0, 0, 0], ["Te", "4c", 0, 0.8287, 0.25], ["Te", "8f", 0, 0.2689, 0.0887], ["Te", "8f", 0, 0.4519, 0.6605]], "relaxed_in": "r²SCAN+rVV10", "before_relaxation": {"source": "a calculated one from the Alexandria database", "space_group": "Cmcm", "cell": {"a": 4.392, "b": 14.389, "c": 22.659}, "sites": [["Sr", "4c", 0, 0.1593, 0.25], ["Y", "8f", 0, 0.0905, 0.6264], ["Y", "8f", 0, 0.3592, 0.5373], ["Te", "4a", 0, 0, 0], ["Te", "4c", 0, 0.8288, 0.25], ["Te", "8f", 0, 0.2686, 0.0885], ["Te", "8f", 0, 0.4519, 0.6602]]}}, "values": {"formation_energy_eV_per_atom": -1.706, "energy_above_hull_meV_per_atom": 31, "cohesive_energy_eV_per_atom": 4.83, "band_gap_eV": 0.0, "states_at_fermi_level_per_eV_per_atom": 0.33, "unenhanced_sommerfeld_coefficient_mJ_per_K2_per_mol_of_atoms": 0.79, "density_g_per_cm3": 5.71, "volume_Å3_per_atom": 31.93, "magnetic_order": "none", "formation_energy_with_spin_orbit_eV_per_atom": -1.697, "band_gap_with_spin_orbit_eV": 0.0, "states_at_fermi_level_with_spin_orbit_per_eV_per_atom": 0.34, "dimensions_of_bonding": 3, "is_polar": false, "nearest_neighbours_Å": {"Y–Te": 3.0, "Sr–Te": 3.26}, "neighbours": {"Sr": "8 Te (2 at 3.26, 4 at 3.37 and 2 at 3.95 Å) [1 more Te at 4.74 Å]", "Y1 and Y2": "6 Te at 3.00 to 3.13 Å [YTe₆ octahedron, angles 86 to 95°]", "Te1": "6 Y (4 at 3.09 and 2 at 3.13 Å)", "Te2": "2 Y at 3.00 Å and 2 Sr at 3.26 Å", "Te3": "5 Y (2 at 3.07, 2 at 3.09 and 1 at 3.12 Å) and 1 Sr at 3.95 Å", "Te4": "3 Y (2 at 3.05 and 1 at 3.06 Å) and 2 Sr at 3.37 Å"}, "lowest_mixture_of_other_formulas": [{"formula": "Y5Te6", "space_group": "C2/m", "share_of_atoms": 0.5, "formation_energy_eV_per_atom": -1.663, "structure_is_from": "Alexandria"}, {"formula": "Y3Te4", "space_group": "C2/m", "share_of_atoms": 0.318, "formation_energy_eV_per_atom": -1.682, "structure_is_by_analogy": true}, {"formula": "SrTe", "space_group": "Fm-3m", "share_of_atoms": 0.182, "formation_energy_eV_per_atom": -2.04, "structure_is_from": "the Materials Project"}], "energy_above_that_mixture_meV_per_atom": 31}, "notes_on_the_results": {"notes": ["Through its 8 Te, Sr shares faces with 2 Sr, edges with 10 Y, and corners with 6 Y. Through its 6 Te, Y1 shares edges with 3 Sr and 7 Y, and corners with 2 Sr and 4 Y (Y–Te–Y 135 to 180°). Through its 6 Te, Y2 shares edges with 2 Sr and 10 Y, and corners with 1 Sr and 4 Y (Y–Te–Y 174 to 180°).", "No lower state came from starting with parallel or opposed spins."], "on_the_method": {"known_error": "On compounds with a large volume per atom in our tests, it missed measured formation enthalpies by 0.06 eV per atom and volumes by 1.7% on average. Its competing phases and elements may have used any of our builds. Put on one zero, their energies agreed within 0.13 meV per atom in nine of ten, but about one magnetic run in fifty ended in another state."}}, "run_times": {"relaxation_and_ground_state": ["The learned potential PET-MAD, first guess at the structure, which DFT may not use (22 atoms): 13 s on 4 vCPUs (Intel Xeon).", "r²SCAN+rVV10 single point, 12 runs: from 5 s (22 atoms, 48 k-points, light settings) to 45 s (44 atoms, 24 k-points, spin-polarised, light settings) on 16 vCPUs, summing to 4.5 min.", "r²SCAN+rVV10 relaxation (22 atoms, 54 k-points, 5 steps): 30 s on 16 vCPUs (Intel Xeon).", "r²SCAN+rVV10 single point with band energies (22 atoms, 96 k-points, bands at 86 k-points): 22 s on 16 vCPUs (AMD EPYC).", "r²SCAN+rVV10 single point with density of states (22 atoms, 40 k-points, 320-point k-mesh for the density of states): 22 s on 16 vCPUs (Intel Xeon).", "r²SCAN+rVV10+SOC single point with density of states (22 atoms, 40 k-points, 320-point k-mesh for the density of states): 2.0 min on 16 vCPUs (Intel Xeon).", "Together these used 2.1 vCPU-hours."]}}